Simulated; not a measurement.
{"formula": "Ca2ZnN2", "space_group": "I4/mmm", "property": "point defect", "of": {"defect": "interstitial N"}, "method": {"name": "r²SCAN supercell at one k-point, searched from several starting structures in PBEsol, corrected for its size, and set against HSE06's band edges", "program": "VASP 6.6.1, with our DFT code for the band edges and the permittivity, and pydefect 0.10.1 for the correction", "known_error": "This sort of defect wasn't checked systematically, but donors' levels deeper than 0.1 eV were 0.4 eV from measured ones on average, and anion vacancies' 0.6 eV; formation energies were 0.5 eV off for Schottky and Frenkel pairs, nearly all in halides, and a like calculation of neutral oxygen vacancies was 0.8 eV off."}, "notes": ["Charges from +1 to −3 were calculated, in a supercell of 60 atoms whose images lie 10.1 Å apart. There, at one mean-value k-point, away from Γ, VASP relaxed 18 defect structures with PBEsol, and then, with r²SCAN, the best at each charge that the defect held. A relaxation stops, often at its first step in the second functional, once it is predicted to gain under 4 meV more in the first or 8 meV in the second, and that gain is counted. One that runs out of steps may have up to 50 meV left. The size correction (after Kumagai and Oba) uses a static permittivity of 14.0 to 14.1 by axis.", "N₂ is taken as no richer than at 1000 K and 1 bar, and all else is at 0 K."], "caution": "Some of these results are doubtful; see the notes after them.", "structure": {"cell": {"a": 3.571, "c": 12.503}, "sites": [["Ca", "4e", 0, 0, 0.3369], ["Zn", "2a", 0, 0, 0], ["N", "4e", 0, 0, 0.1456]], "relaxed_in": "r²SCAN", "starting_structure": "a measured one from the Crystallography Open Database"}, "values": {"host_band_gap_eV": 1.65, "stable_charges": [1, 0, -1], "transition_levels": [{"charges": "+1/0", "above_valence_band_eV": 0.42, "below_conduction_band_eV": 1.23}, {"charges": "0/-1", "above_valence_band_eV": 1.04, "below_conduction_band_eV": 0.61}], "formation_energy_with_fermi_level_at_valence_band_top_eV": {"+1": 2.44, "0": 2.86, "-1": 3.9, "-2": 6.18, "-3": 7.55}, "formation_energy_with_fermi_level_in_mid_gap_eV": 2.86, "growth_for_these_energies": {"favours_the_defect": "most", "chemical_potentials_from_elements_at_0_K_eV": {"N": -1.03}, "in_equilibrium_with": ["N₂ gas at 1000 K and 1 bar"]}, "opposite_growth": {"chemical_potentials_from_elements_at_0_K_eV": {"N": -1.46}, "in_equilibrium_with": ["solid Ca₂N from the Materials Project", "solid CaZn₅ from the Materials Project"], "adds_to_formation_energy_eV": 0.43}, "unpaired_electrons": {"+1": 0, "0": 1, "-1": 0}, "capture_of_a_carrier": {"charge_before": -1, "captures": "hole", "zero_phonon_line_eV": 1.04, "relaxation_energy_eV": 0.41, "mean_phonon_energy_meV": 91, "huang_rhys_factor": 4.6, "classical_barrier_to_nonradiative_capture_eV": 0.24, "emission_peak_if_radiative_eV": 0.63, "emission_width_at_300_K_eV": 0.47}}, "ground_state": {"method": "r²SCAN", "program": "our DFT code", "energy_above_hull_meV_per_atom": 0, "magnetic_order": "none"}, "notes_on_the_results": {"notes": ["Aligned by the mean electrostatic potential, HSE06's valence-band top lies 0.48 eV below r²SCAN's, and its conduction-band bottom 0.15 eV above r²SCAN's, whose gap is 1.01 eV with the supercell's settings. Unless it is said below, a deep level stays put while those edges move, so its depth changes by that edge's shift.", "At a charge of −1, it has 1 N at 1.31 Å, and one N atom has moved 0.8 Å away from it. At a charge of 0, with one unpaired electron and 71% of the atoms' spin on two N, it has 1 N at 1.26 Å, and one N atom has moved 0.7 Å away from it. At a charge of +1, it has 1 N at 1.25 Å.", "At a charge of −3 it or the atoms near it can rearrange, but the best such structure that was found misses being stable by 0.36 eV where it comes nearest: it has 4 Zn at 2.14 Å and 2 Ca at 2.15 Å.", "From its element at 0 K, whatever else that would form, it costs 1.03 eV less.", "At a charge of −1 the defect can capture a hole from the valence-band top, which frees 1.04 eV. The atoms then move, by 1.3 amu^½ Å in mass-weighted distance, and give 0.41 eV to phonons, so the emission peaks at 0.63 eV. Of that relaxation, 0.18 eV is the correction for the cell's size, mostly for the ions' polarisation beyond it. The motion and its forces are only those within the cell. By the forces that set off that motion, the phonons' mean energy is 91 meV, and so the Huang–Rhys factor is 4.6. That makes the band 0.46 eV wide at half its height in the cold, and 0.47 eV at 300 K. The two states' parabolas cross 0.24 eV up, which is the classical barrier to capture without light. Any error in HSE06's gap passes into these energies. Stiff modes rule the phonons' mean energy, so the Huang–Rhys factor is a lower bound. In our tests in GaN, this method's emission peaks were 0.15 to 0.9 eV too low.", "The level (+1/0) lies inside r²SCAN's own valence band, and would leave the gap if it moved with that edge to HSE06's. Each charge's spin was chosen at a k-point that splits degenerate levels, and in PBEsol unless another came close there, so a higher one may be the true one. Only its likeliest places were calculated, so a lower one may have been missed. Only the nearest neighbours are listed, so longer bonds may be left out.", "The remaining notes are on the crystal's structure and ground state.", "At its size, the gap in r²SCAN is typically 20 to 40% too narrow, by our tests, and can be under half the real one."]}, "run_times": {"this_property": ["Our DFT code, r²SCAN single point (5 atoms, 147 k-points): 5 s on 4 vCPUs (AMD EPYC).", "Our DFT code, HSE06 single point with band energies (5 atoms, 243 k-points, bands at 4 k-points): 34 s on 16 vCPUs (AMD EPYC).", "Our DFT code, r²SCAN single point with band energies (5 atoms, 243 k-points, bands at 4 k-points): 5 s on 4 vCPUs (AMD EPYC).", "Our DFT code, r²SCAN DFPT Γ-point phonons, permittivity and Born charges with their ground state (5 atoms, 288 k-points, further k-points of its own for the field's response): 30 s on 4 vCPUs (Intel Xeon 6975P-C).", "pydefect, finite-size charge corrections, 25 runs: 2 to 3 s each on 4 vCPUs, summing to 58 s.", "Its runs, timed or not, include those on the perfect crystal, and any on an element, but not those behind its hull of competing phases."]}}